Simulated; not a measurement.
{"material": "amorphous La₂O₃", "defect": "interstitial Ag", "method": "These results are calculated by density functional theory, in the hybrid HSE06 unless a key names another functional. The film is modelled by 6 periodic cells, with no surface, which were chosen from 9 for a low energy and a wide gap. First the learned potential PET-MAD-S 1.6 quenched them from the melt at about 400 K/ps, with springs to keep hot anions from pairing. r²SCAN then aged each by keeping whichever of over 100 local disturbances lowered it, and r²SCAN+rVV10 relaxed it to zero stress. Plain r²SCAN then relaxed its atoms once more. Each site is a random hollow of a cell. The film only relaxes about the defect, and isn't melted or annealed with it, so an impurity that was there during growth may be bonded otherwise. The search can move the defect by a bond or more, and to another place at each charge. Our plane-wave PAW DFT code relaxed each charge at fixed volume and spin, first in r²SCAN (500 eV) from distorted starts and from the neighbouring charges' structures, and then in HSE06 (450 eV) from the best of those, at Γ. Spin–orbit coupling and zero-point motion are left out. Charged cells have Kumagai and Oba's correction, and vertical levels that of Gake et al., both in our own code, with the film's dielectric constants from perturbation theory in r²SCAN, at Γ in one to three of its cells.", "known_error": "In our tests, mostly on vacancies, H and main-group guests in oxides and nitrides, a site's thermodynamic level in HSE06 moved by 0.05 eV in VASP at the same structures (root mean square), by 0.2 in a cell four times as large, and by 0.2 with 60% more starts, which moved a mean of six sites by 0.1. Most hardly moved, and a few by 1 eV or more. Those starts moved HSE06's vertical levels by 0.4 eV, and formation energies in both HSE06 and r²SCAN by 0.2, apart from two sites in Si₃N₄. Where we compared them, HSE06's gaps of such cells lay from about 1.5 eV under measured ones (SiO₂ and AlN) to about 1 over (Nb₂O₅), so whether a level near an edge is in a real film's gap isn't settled.", "check_against_measurements": "In HSE06, eleven vertical levels in amorphous oxides were 0.9 eV from measured absorption, photoemission and detrapping energies (root mean square), which misses our bar of 0.6, though an absorption also has the attraction that these leave out. The error in a change was 1.2 eV, against 2.1 for predicting none. HSE06's thermodynamic levels in two silicate glasses failed against redox potentials in melts: under 80% of pairs were in order, and changes were worse than predicting none. A melt compensates each charge and these cells don't, and the errors follow the defect's charge, by about 1 eV for each unit.", "definitions": "A level is the Fermi level at which two relaxed charges are equal in energy, whatever barrier lies between them. A vertical level keeps the atoms of its first charge, and has no attraction between electron and hole. Each method's edges are its own highest filled and lowest empty levels of the same cell with nothing added. They can be tail states, and they and the film's own traps can lie on the miscoordinated atoms that a fast quench leaves. U is the level at which a charge gains an electron less that at which it loses one. It is given only at sites where every carrier is on or beside the defect, and the spin on the Ag changes in both steps with no bond between anions made or broken, so its mean needn't be the difference of the mean levels. A carrier counts as spread if under about half of it lies in a sphere of 15 atoms' volume. So small a cell can't hold a shallow, hydrogen-like state. A state with no unpaired electron is spin-restricted. Each method has its own state of each charge, which is the lowest that it found, except that one with a spread carrier has to be 0.7 eV lower to count, and one with a carrier trapped elsewhere 0.5 eV. Charges that weren't tried can be lower, as the film itself can trap further carriers. A bond is any contact within 0.45 Å of the covalent radii's sum that no third atom bridges at over 80°. Formation energies have the Fermi level at the method's own valence edge, and exchange atoms with fcc Ag. They leave out what the glass itself gained, where undoing the defect shows a gain. If the Ag held all the change, its formal valence would be the charge. An atom's spin or share is that in its Voronoi cell.", "charges_tried": ["+3", "+2", "+1", "0", "−1"], "site": "5 of 6", "place_angstrom": [7.39, 3.28, 0.65], "the_host_cells_atoms_by_number_of_bonds_in_r2scan": {"La": {"5": 8, "6": 17, "7": 15, "8": 2}, "O": {"3": 3, "4": 47, "5": 12, "6": 1}}, "structure_before_relaxing_made_from_the_r2scan_host": {"lattice_angstrom": [[12.421, 0.421, 0.186], [0.425, 12.312, 0.241], [0.185, 0.238, 12.143]], "positions_angstrom": {"La1": [4.16, 7.69, 5.84], "La2": [9.65, 11.9, 9.86], "La3": [10.95, 7.91, 4.19], "La4": [7.41, 8.99, 4.88], "La5": [1.46, 9.87, 4.12], "La6": [0.98, 8.54, 7.6], "La7": [1.62, 6.64, 2.17], "La8": [3.49, 9.17, 10.96], "La9": [10.35, 8.55, 9.67], "La10": [2.48, 11.75, 0.96], "La11": [3.89, 10.97, 7.68], "La12": [0.43, 1.17, 6.45], "La13": [2.88, 1.97, 9.9], "La14": [11.09, 0.85, 3.43], "La15": [5.96, 11.67, 10.76], "La16": [8.38, 11.49, 2.75], "La17": [4.83, 6.02, 12.04], "La18": [8.47, 5.75, 6.68], "La19": [6.52, 2.39, 9.13], "La20": [6.88, 8.6, 8.55], "La21": [10.77, 6.17, 0.32], "La22": [4.8, 8.68, 2.32], "La23": [4.47, 5.54, 8.35], "La24": [11.04, 4.44, 4.1], "La25": [4.81, 12.5, 3.65], "La26": [1.34, 4.95, 6.2], "La27": [11.62, 10.38, 1.04], "La28": [1.58, 5.58, 10.2], "La29": [1.01, 11.6, 9.94], "La30": [7.2, 2.44, 3.92], "La31": [7.65, 8.65, 12.23], "La32": [7.83, 6.08, 2.73], "La33": [10.48, 10.85, 6.29], "La34": [9.29, 2.31, 6.63], "La35": [1.57, 3.12, 1.08], "La36": [8.09, 5.39, 10.48], "La37": [11.13, 4.41, 8.86], "La38": [4.08, 2.4, 6.28], "La39": [5.24, 2.47, 0.69], "La40": [7.07, 12.0, 6.69], "La41": [11.02, 2.14, 12.18], "La42": [4.62, 4.96, 3.65], "O43": [3.0, 7.71, 3.79], "O44": [6.21, 4.19, 10.94], "O45": [0.93, 1.55, 11.61], "O46": [8.65, 6.51, 12.48], "O47": [6.22, 6.57, 7.38], "O48": [10.91, 5.13, 6.61], "O49": [0.17, 11.58, 5.33], "O50": [8.94, 6.93, 8.77], "O51": [10.26, 6.12, 2.58], "O52": [5.58, 9.43, 6.55], "O53": [8.47, 3.92, 8.38], "O54": [4.4, 3.28, 8.46], "O55": [2.92, 3.92, 11.28], "O56": [3.86, 4.99, 5.91], "O57": [12.84, 6.0, 4.26], "O58": [6.54, 7.21, 10.6], "O59": [2.16, 9.82, 9.03], "O60": [6.74, 2.1, 6.32], "O61": [6.37, 0.97, 2.03], "O62": [1.81, 2.81, 5.64], "O63": [5.86, 7.16, 4.21], "O64": [1.36, 10.24, 11.85], "O65": [5.23, 9.75, 0.22], "O66": [5.13, 9.86, 9.39], "O67": [8.86, 0.67, 4.42], "O68": [4.46, 12.48, 5.9], "O69": [12.52, 8.84, 2.68], "O70": [11.47, 10.37, 8.65], "O71": [3.43, 11.86, 10.85], "O72": [0.65, 5.27, 0.39], "O73": [5.96, 6.87, 1.39], "O74": [3.56, 6.82, 10.21], "O75": [2.58, 9.47, 6.21], "O76": [9.76, 10.01, 4.17], "O77": [1.96, 0.55, 8.1], "O78": [4.83, 2.62, 4.08], "O79": [1.05, 4.01, 8.54], "O80": [11.15, 2.11, 8.19], "O81": [6.52, 4.14, 2.39], "O82": [6.75, 11.35, 4.43], "O83": [8.04, 13.15, 10.68], "O84": [10.39, 4.28, 11.19], "O85": [0.61, 11.32, 2.32], "O86": [4.95, 1.61, 10.93], "O87": [12.11, 9.07, 5.85], "O88": [11.63, 2.87, 2.13], "O89": [8.2, 9.97, 10.22], "O90": [8.64, 4.17, 4.69], "O91": [7.45, 9.22, 2.36], "O92": [10.29, 12.47, 1.75], "O93": [10.29, 8.6, -0.15], "O94": [3.28, 4.7, 1.86], "O95": [2.38, 6.64, 7.57], "O96": [11.16, 2.42, 5.19], "O97": [3.21, 1.4, 1.52], "O98": [11.44, 12.35, 11.29], "O99": [5.79, 12.6, 8.54], "O100": [9.22, 12.53, 7.67], "O101": [3.27, 7.61, 0.82], "O102": [3.46, 10.71, 2.91], "O103": [8.82, 7.14, 4.86], "O104": [11.84, 6.82, 9.96], "O105": [8.43, 9.8, 6.94], "Ag106": [7.39, 3.28, 0.65]}}, "gap_in_hse06_ev": 4.7, "gap_in_r2scan_ev": 3.69, "levels": [{"charges": "+3/+2", "above_valence_edge_in_hse06_ev": 2.22, "below_conduction_edge_in_hse06_ev": 2.48, "above_valence_edge_in_r2scan_ev": 1.1, "notes_on_hse06": ["Here a carrier lies mainly on the film's atoms beyond the defect's first neighbours at charge +3, in a trap that the film has anyway or that the defect made."]}, {"charges": "+2/+1", "above_valence_edge_in_hse06_ev": 0.36, "below_conduction_edge_in_hse06_ev": 4.33, "above_valence_edge_in_r2scan_ev": -0.12}, {"charges": "+1/0", "above_valence_edge_in_hse06_ev": 3.14, "below_conduction_edge_in_hse06_ev": 1.55, "above_valence_edge_in_r2scan_ev": 2.41}, {"charges": "0/−1", "above_valence_edge_in_hse06_ev": 2.69, "below_conduction_edge_in_hse06_ev": 2.0, "above_valence_edge_in_r2scan_ev": 1.98}, {"charges": "+3/+1", "above_valence_edge_in_hse06_ev": 1.29, "below_conduction_edge_in_hse06_ev": 3.41, "above_valence_edge_in_r2scan_ev": 0.49, "notes_on_hse06": ["Here a carrier lies mainly on the film's atoms beyond the defect's first neighbours at charge +3, in a trap that the film has anyway or that the defect made."]}, {"charges": "+1/−1", "above_valence_edge_in_hse06_ev": 2.92, "below_conduction_edge_in_hse06_ev": 1.78, "above_valence_edge_in_r2scan_ev": 2.2}], "vertical_levels": [{"from_charge": "+2", "to_charge": "+1", "above_valence_edge_in_hse06_ev": 1.51, "below_conduction_edge_in_hse06_ev": 3.18}, {"from_charge": "0", "to_charge": "+1", "above_valence_edge_in_hse06_ev": 1.74, "below_conduction_edge_in_hse06_ev": 2.95}, {"from_charge": "0", "to_charge": "−1", "above_valence_edge_in_hse06_ev": 3.81, "below_conduction_edge_in_hse06_ev": 0.89}, {"from_charge": "−1", "to_charge": "0", "above_valence_edge_in_hse06_ev": 1.65, "below_conduction_edge_in_hse06_ev": 3.05}], "u_by_charge_in_hse06_ev": {"+1": 2.78, "0": -0.45}, "states_in_hse06": [{"charge": "+3", "unpaired_electrons": 0, "carriers": "some trapped elsewhere in the film", "lowest_of_the_charges_tried_at_fermi_levels": "below 1.29 eV", "formation_energy_in_r2scan_ev": -1.35, "correction_included_in_hse06_ev": 1.06, "bonds_of_the_added_Ag": "O at 2.08, O at 2.21, O at 2.37 Å", "new_bonds_between_anions": ["O81–O84 at 1.46 Å"], "trapped_pairs": [{"what": "two holes, in a new bond", "mainly_on": [{"atom": "O81", "from_the_added_atom_angstrom": 4.0, "bonds": "O at 1.46, La at 2.60, La at 2.62, La at 2.62, La at 2.70 Å"}, {"atom": "O84", "from_the_added_atom_angstrom": 4.9, "bonds": "O at 1.46, La at 2.53, La at 2.55, La at 2.57, La at 2.80 Å"}]}], "unpaired_electrons_tried_in_either_method": [0, 2], "starts": {"HSE06": 2, "r²SCAN": 25}, "largest_force_ev_per_angstrom": 0.006, "relaxed_positions_of_atoms_that_moved_over_0.15_angstrom": {"La2": [9.79, 11.99, 9.77], "La16": [8.42, 11.37, 2.93], "La17": [4.57, 5.83, 11.91], "La21": [10.74, 6.25, 0.49], "La22": [4.83, 8.85, 2.35], "La28": [1.39, 5.59, 10.19], "La29": [1.15, 11.55, 9.97], "La31": [7.76, 8.78, 12.19], "La32": [7.89, 6.1, 2.88], "La36": [7.96, 5.52, 10.58], "La37": [11.1, 4.27, 8.77], "La41": [11.23, 2.13, 12.19], "O43": [2.97, 7.92, 3.75], "O46": [8.53, 6.57, 12.65], "O58": [6.46, 7.28, 10.8], "O63": [5.78, 7.06, 3.99], "O64": [1.49, 10.16, 11.91], "O65": [5.38, 9.78, 0.25], "O72": [0.67, 5.5, 0.43], "O73": [6.43, 4.3, 2.37], "O81": [10.01, 4.08, -0.94], "O82": [6.68, 11.2, 4.37], "O84": [11.64, 4.46, 11.23], "O91": [7.38, 8.87, 2.37], "O92": [10.17, 12.56, 1.71], "O95": [2.47, 6.71, 7.37], "O101": [3.62, 7.51, 0.89], "O104": [12.2, 7.35, 9.43], "Ag106": [8.02, 0.84, 0.21]}}, {"charge": "+2", "unpaired_electrons": 1, "carriers": "on or beside the defect", "formation_energy_in_r2scan_ev": -0.25, "correction_included_in_hse06_ev": 0.6, "bonds_of_the_added_Ag": "O at 2.03, O at 2.06, O at 2.17 Å", "atoms_with_most_spin": [{"atom": "O46", "spin": 0.38, "from_the_added_atom_angstrom": 2.2, "bonds": "Ag at 2.17, La at 2.41, La at 2.50, La at 2.55, La at 2.64 Å"}, {"atom": "Ag106", "spin": 0.34}, {"atom": "O84", "spin": 0.12, "from_the_added_atom_angstrom": 2.1, "bonds": "Ag at 2.06, La at 2.50, La at 2.69, La at 2.81, La at 2.85 Å"}], "other_minima": [{"uncorrected_energy_over_this_in_hse06_ev": -0.35, "unpaired_electrons": 1, "carriers": "some trapped elsewhere in the film"}], "unpaired_electrons_tried_in_either_method": [1], "starts": {"HSE06": 3, "r²SCAN": 24}, "largest_force_ev_per_angstrom": 0.036, "relaxed_positions_of_atoms_that_moved_over_0.15_angstrom": {"La18": [8.33, 5.77, 6.59], "La23": [4.46, 5.45, 8.52], "La32": [7.85, 6.24, 2.9], "La36": [7.91, 5.57, 10.17], "La37": [11.01, 4.48, 8.8], "La38": [4.13, 2.49, 6.13], "La39": [5.11, 2.4, 0.79], "La41": [11.05, 1.98, 12.18], "La42": [4.65, 5.09, 3.58], "O43": [3.24, 7.29, 3.76], "O44": [5.96, 4.47, 10.47], "O46": [8.56, 6.31, 12.46], "O47": [6.17, 6.56, 7.58], "O48": [10.65, 5.01, 6.6], "O50": [8.91, 7.05, 8.65], "O54": [4.29, 3.17, 8.37], "O55": [2.72, 3.86, 11.17], "O58": [6.53, 7.36, 10.66], "O63": [6.04, 7.08, 4.39], "O65": [5.39, 9.71, 0.26], "O67": [8.79, 0.74, 4.27], "O73": [5.89, 6.75, 1.57], "O78": [4.91, 2.73, 3.9], "O79": [0.87, 4.16, 8.42], "O81": [6.78, 3.98, 1.97], "O84": [10.04, 4.13, 11.41], "O90": [8.49, 4.34, 4.53], "O91": [7.49, 9.06, 2.43], "O93": [10.24, 8.46, -0.09], "O104": [11.66, 6.66, 10.11], "Ag106": [8.35, 3.93, 0.68]}}, {"charge": "+1", "unpaired_electrons": 0, "carriers": "on or beside the defect", "lowest_of_the_charges_tried_at_fermi_levels": "above 1.29 eV and below 2.92 eV", "formation_energy_in_r2scan_ev": -0.37, "correction_included_in_hse06_ev": 0.25, "bonds_of_the_added_Ag": "O at 2.13, O at 2.15, La at 3.10 Å", "unpaired_electrons_tried_in_either_method": [0, 2], "starts": {"HSE06": 1, "r²SCAN": 18}, "largest_force_ev_per_angstrom": 0.02, "relaxed_positions_of_atoms_that_moved_over_0.15_angstrom": {"La32": [7.8, 6.28, 2.76], "La36": [7.99, 5.52, 10.36], "La41": [11.08, 2.01, 12.23], "O46": [8.63, 6.62, 12.39], "O81": [6.79, 4.07, 2.23], "O84": [10.08, 4.1, 11.47], "O93": [10.49, 8.56, -0.13], "O104": [11.65, 6.58, 10.11], "Ag106": [8.39, 3.77, 0.86]}}, {"charge": "0", "unpaired_electrons": 1, "carriers": "on or beside the defect", "formation_energy_in_r2scan_ev": 2.05, "bonds_of_the_added_Ag": "O at 2.44, La at 3.15, La at 3.33 Å", "atoms_with_most_spin": [{"atom": "Ag106", "spin": 0.49}], "unpaired_electrons_tried_in_either_method": [1], "starts": {"HSE06": 2, "r²SCAN": 16}, "largest_force_ev_per_angstrom": 0.011, "relaxed_positions_of_atoms_that_moved_over_0.15_angstrom": {"La32": [7.79, 6.23, 2.76], "O92": [10.36, 12.31, 1.75], "Ag106": [8.49, 3.55, 1.12]}}, {"charge": "−1", "unpaired_electrons": 0, "carriers": "on or beside the defect", "lowest_of_the_charges_tried_at_fermi_levels": "above 2.92 eV", "formation_energy_in_r2scan_ev": 4.03, "correction_included_in_hse06_ev": -0.14, "bonds_of_the_added_Ag": "La at 3.04, La at 3.16, La at 3.42, La at 3.51, La at 3.90 Å", "unpaired_electrons_tried_in_either_method": [0], "starts": {"HSE06": 1, "r²SCAN": 22}, "largest_force_ev_per_angstrom": 0.02, "relaxed_positions_of_atoms_that_moved_over_0.15_angstrom": {"O81": [6.43, 4.28, 2.65], "O84": [10.72, 4.47, 11.06], "O88": [11.86, 2.81, 2.1], "O90": [8.66, 4.08, 4.92], "O92": [10.36, 12.21, 1.77], "O93": [10.53, 8.51, -0.16], "O95": [2.48, 6.72, 7.4], "O104": [12.22, 7.25, 9.39], "Ag106": [8.56, 3.29, 1.27]}}]}